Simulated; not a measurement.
{"material": "amorphous HfSiO₄", "defect": "Fe in place of Si", "method": "These results are calculated by density functional theory, in the hybrid HSE06 unless a key names another functional. The film is modelled by 6 periodic cells, with no surface, which were chosen from 8 for a low energy, a wide gap and few dangling bonds. First the learned potential PET-MAD-S 1.6 quenched them from the melt at about 70 K/ps, with springs to keep hot anions from pairing. r²SCAN then aged each by keeping whichever of over 100 local disturbances lowered it, and r²SCAN+rVV10 relaxed it to zero stress. Plain r²SCAN then relaxed its atoms once more. Each site is a random Si atom of a cell. The film only relaxes about the defect, and isn't melted or annealed with it, so an impurity that was there during growth may be bonded otherwise. Our plane-wave PAW DFT code relaxed each charge at fixed volume and spin, first in r²SCAN (500 eV) from distorted starts and from the neighbouring charges' structures, and then in HSE06 (450 eV) from the best of those, at Γ. Spin–orbit coupling and zero-point motion are left out. Charged cells have Kumagai and Oba's correction, and vertical levels that of Gake et al., both in our own code, with the film's dielectric constants from perturbation theory in r²SCAN, at Γ in one to three of its cells.", "known_error": "In our tests, mostly on vacancies, H and main-group guests in oxides and nitrides, a site's thermodynamic level in HSE06 moved by 0.05 eV in VASP at the same structures (root mean square), by 0.2 in a cell four times as large, and by 0.2 with 60% more starts, which moved a mean of six sites by 0.1. Most hardly moved, and a few by 1 eV or more. Those starts moved HSE06's vertical levels by 0.4 eV, and formation energies in both HSE06 and r²SCAN by 0.2, apart from two sites in Si₃N₄. Where we compared them, HSE06's gaps of such cells lay from about 1.5 eV under measured ones (SiO₂ and AlN) to about 1 over (Nb₂O₅), so whether a level near an edge is in a real film's gap isn't settled.", "check_against_measurements": "In HSE06, eleven vertical levels in amorphous oxides were 0.9 eV from measured absorption, photoemission and detrapping energies (root mean square), which misses our bar of 0.6, though an absorption also has the attraction that these leave out. The error in a change was 1.2 eV, against 2.1 for predicting none. HSE06's thermodynamic levels in two silicate glasses failed against redox potentials in melts: under 80% of pairs were in order, and changes were worse than predicting none. A melt compensates each charge and these cells don't, and the errors follow the defect's charge, by about 1 eV for each unit.", "definitions": "A level is the Fermi level at which two relaxed charges are equal in energy, whatever barrier lies between them. A vertical level keeps the atoms of its first charge, and has no attraction between electron and hole. Each method's edges are its own highest filled and lowest empty levels of the same cell with nothing added. They can be tail states, and they and the film's own traps can lie on the miscoordinated atoms that a fast quench leaves. U is the level at which a charge gains an electron less that at which it loses one. It is given only at sites where every carrier is on or beside the defect, and the spin on the Fe changes in both steps with no bond between anions made or broken, so its mean needn't be the difference of the mean levels. A carrier counts as spread if under about half of it lies in a sphere of 15 atoms' volume. So small a cell can't hold a shallow, hydrogen-like state. A state with no unpaired electron is spin-restricted. Each method has its own state of each charge, which is the lowest that it found, except that one with a spread carrier has to be 0.7 eV lower to count, and one with a carrier trapped elsewhere 0.5 eV. Charges that weren't tried can be lower, as the film itself can trap further carriers. A bond is any contact within 0.45 Å of the covalent radii's sum that no third atom bridges at over 80°. Formation energies have the Fermi level at the method's own valence edge, and exchange atoms with bcc Fe and Si. They leave out what the glass itself gained, where undoing the defect shows a gain. If the Fe held all the change, its formal valence would be the charge plus 4. An atom's spin or share is that in its Voronoi cell.", "charges_tried": ["+1", "0", "−1", "−2", "−3"], "site": "3 of 6", "place_angstrom": [5.95, 2.17, 9.79], "bonds_of_the_Si_that_was_there_in_r2scan": "O at 1.60, O at 1.61, O at 1.61, O at 1.62 Å", "the_host_cells_atoms_by_number_of_bonds_in_r2scan": {"Hf": {"5": 3, "6": 9, "7": 6}, "O": {"2": 35, "3": 35, "4": 2}, "Si": {"4": 18}}, "structure_before_relaxing_made_from_the_r2scan_host": {"lattice_angstrom": [[11.518, -0.113, 0.34], [-0.113, 11.461, 0.199], [0.34, 0.199, 11.289]], "positions_angstrom": {"Hf1": [7.66, 9.2, 2.18], "Hf2": [6.88, 6.23, 3.73], "Hf3": [9.66, 10.24, 7.6], "Hf4": [7.88, 3.55, 4.8], "Hf5": [10.28, 5.76, 9.98], "Hf6": [1.87, 8.16, 2.47], "Hf7": [10.61, 1.58, 5.61], "Hf8": [9.3, 8.92, 10.45], "Hf9": [7.27, 6.75, 11.38], "Hf10": [7.3, 0.22, 5.04], "Hf11": [2.53, 3.62, 5.85], "Hf12": [1.2, 1.51, 1.29], "Hf13": [2.42, 6.29, 8.42], "Hf14": [11.29, 7.45, 7.28], "Hf15": [5.84, 5.38, 6.86], "Hf16": [1.48, 0.86, 7.5], "Hf17": [9.59, 0.59, 2.69], "Hf18": [4.98, 1.98, 6.75], "O19": [6.54, 9.59, 6.0], "O20": [5.34, 0.03, 6.17], "O21": [5.98, 5.49, 8.83], "O22": [7.21, 1.67, 10.68], "O23": [5.86, 9.75, 2.57], "O24": [10.62, 7.07, 11.47], "O25": [10.53, 7.1, 2.91], "O26": [0.44, 6.56, 8.76], "O27": [6.72, 6.99, 5.91], "O28": [11.37, 9.42, 6.47], "O29": [9.76, 3.47, 5.84], "O30": [6.53, 2.09, 5.36], "O31": [7.47, 4.14, 2.76], "O32": [2.27, 10.68, 8.38], "O33": [4.5, 3.94, 6.6], "O34": [4.78, 9.69, 8.24], "O35": [9.92, 5.5, 7.9], "O36": [4.1, 11.14, 3.84], "O37": [10.92, 6.75, 5.5], "O38": [9.6, 9.0, 1.24], "O39": [0.94, 3.48, 1.36], "O40": [8.79, 10.44, 9.35], "O41": [4.07, 6.64, 6.83], "O42": [8.59, 7.06, 9.86], "O43": [3.47, 5.2, 9.66], "O44": [3.64, 10.18, 10.57], "O45": [4.86, 0.98, 9.79], "O46": [3.94, 9.11, 5.83], "O47": [4.98, 6.28, 3.23], "O48": [0.95, 9.36, 3.75], "O49": [2.9, 8.11, 9.14], "O50": [2.88, 7.24, 4.4], "O51": [5.47, 6.03, 11.29], "O52": [6.28, 4.71, 4.91], "O53": [9.72, 2.86, 8.24], "O54": [4.51, 0.02, 1.01], "O55": [0.67, 8.42, 0.95], "O56": [7.76, 8.18, 4.07], "O57": [0.88, 2.35, 5.79], "O58": [3.36, 9.27, 2.07], "O59": [7.47, 6.99, 1.95], "O60": [11.11, 0.34, 1.5], "O61": [1.78, 7.71, 6.72], "O62": [3.01, 4.6, 4.2], "O63": [3.63, 1.87, 4.95], "O64": [3.06, 2.02, 7.4], "O65": [8.87, 5.54, 4.36], "O66": [5.37, 3.51, 10.48], "O67": [1.83, 4.95, 7.04], "O68": [8.08, 4.77, 0.2], "O69": [8.18, 10.69, 3.71], "O70": [2.5, 6.3, 2.16], "O71": [0.56, 1.94, 8.87], "O72": [9.82, 1.42, 10.4], "O73": [8.67, 0.18, 6.36], "O74": [10.49, 8.63, 8.75], "O75": [10.81, 3.91, 10.33], "O76": [2.63, 1.03, 11.13], "O77": [8.84, 8.62, 6.59], "O78": [10.95, 2.26, 3.45], "O79": [10.83, 11.32, 4.65], "O80": [7.52, 8.84, 11.43], "O81": [8.19, 11.25, 1.25], "O82": [11.07, 0.33, 7.19], "O83": [8.67, 1.66, 4.22], "O84": [1.79, 11.28, 5.4], "O85": [9.98, 4.26, 1.9], "O86": [8.54, 2.22, 1.32], "O87": [6.26, 2.34, 8.23], "O88": [11.47, 4.84, 3.86], "O89": [7.74, 4.32, 6.9], "O90": [2.12, 1.01, 2.9], "Si91": [3.19, 7.68, 5.93], "Si92": [7.57, 8.34, 5.68], "Si93": [10.4, 6.05, 4.17], "Si94": [11.27, 3.71, 2.73], "Si95": [9.3, 4.13, 7.3], "Si96": [10.69, 7.78, 1.45], "Si97": [8.47, 3.89, 1.51], "Si98": [3.33, 9.64, 9.08], "Si99": [4.42, 10.41, 2.42], "Si100": [5.05, 9.92, 6.68], "Si101": [5.02, 5.05, 10.07], "Si102": [3.41, 5.94, 3.43], "Si103": [0.46, 10.37, 4.87], "Si104": [4.0, 0.22, 10.91], "Si105": [8.57, 1.3, 11.39], "Si106": [2.99, 0.63, 4.18], "Si107": [10.66, 2.5, 9.55], "Fe108": [5.95, 2.17, 9.79]}}, "gap_in_hse06_ev": 6.04, "gap_in_r2scan_ev": 4.88, "levels": [{"charges": "+1/0", "above_valence_edge_in_hse06_ev": 0.5, "below_conduction_edge_in_hse06_ev": 5.54, "above_valence_edge_in_r2scan_ev": 0.35}, {"charges": "0/−1", "above_valence_edge_in_hse06_ev": 1.7, "below_conduction_edge_in_hse06_ev": 4.34, "above_valence_edge_in_r2scan_ev": 1.5}, {"charges": "−1/−2", "above_valence_edge_in_hse06_ev": 3.78, "below_conduction_edge_in_hse06_ev": 2.26, "above_valence_edge_in_r2scan_ev": 2.99}, {"charges": "−2/−3", "above_valence_edge_in_hse06_ev": 5.62, "below_conduction_edge_in_hse06_ev": 0.41, "above_valence_edge_in_r2scan_ev": 4.66}], "vertical_levels": [{"from_charge": "+1", "to_charge": "0", "above_valence_edge_in_hse06_ev": 1.82, "below_conduction_edge_in_hse06_ev": 4.22}, {"from_charge": "0", "to_charge": "−1", "above_valence_edge_in_hse06_ev": 3.33, "below_conduction_edge_in_hse06_ev": 2.71}, {"from_charge": "−1", "to_charge": "0", "above_valence_edge_in_hse06_ev": 0.29, "below_conduction_edge_in_hse06_ev": 5.74}, {"from_charge": "−1", "to_charge": "−2", "above_valence_edge_in_hse06_ev": 6.18, "below_conduction_edge_in_hse06_ev": -0.14, "notes_on_hse06": ["Here it lies within the conduction band."]}, {"from_charge": "−2", "to_charge": "−1", "above_valence_edge_in_hse06_ev": 1.55, "below_conduction_edge_in_hse06_ev": 4.48}, {"from_charge": "−3", "to_charge": "−2", "above_valence_edge_in_hse06_ev": 4.49, "below_conduction_edge_in_hse06_ev": 1.55}], "u_by_charge_in_hse06_ev": {"0": 1.2, "−1": 2.08, "−2": 1.85}, "states_in_hse06": [{"charge": "+1", "unpaired_electrons": 3, "carriers": "on or beside the defect", "lowest_of_the_charges_tried_at_fermi_levels": "below 0.50 eV", "formation_energy_in_r2scan_ev": 5.86, "correction_included_in_hse06_ev": 0.25, "bonds_of_the_added_Fe": "O at 1.64, O at 1.69, O at 1.69, O at 1.73 Å", "atoms_with_most_spin": [{"atom": "Fe108", "spin": 2.61}, {"atom": "O22", "spin": 0.17, "from_the_added_atom_angstrom": 1.7, "bonds": "Si at 1.59, Fe at 1.73 Å"}, {"atom": "O87", "spin": 0.14, "from_the_added_atom_angstrom": 1.6, "bonds": "Fe at 1.64, Hf at 2.14 Å"}], "other_minima": [{"uncorrected_energy_over_this_in_hse06_ev": -0.23, "unpaired_electrons": 5, "carriers": "some trapped elsewhere in the film"}, {"uncorrected_energy_over_this_in_hse06_ev": 0.01, "unpaired_electrons": 5, "carriers": "some trapped elsewhere in the film"}, {"uncorrected_energy_over_this_in_hse06_ev": 0.41, "unpaired_electrons": 5}, {"uncorrected_energy_over_this_in_hse06_ev": 0.5, "unpaired_electrons": 1}], "unpaired_electrons_tried_in_either_method": [1, 3, 5], "starts": {"HSE06": 9, "r²SCAN": 17}, "largest_force_ev_per_angstrom": 0.024, "relaxed_positions_of_atoms_that_moved_over_0.15_angstrom": {"Hf18": [4.88, 1.98, 6.61], "O22": [7.26, 1.51, 10.78], "O45": [4.84, 0.95, 9.62], "O87": [6.2, 2.5, 8.22]}}, {"charge": "0", "unpaired_electrons": 4, "carriers": "on or beside the defect", "lowest_of_the_charges_tried_at_fermi_levels": "above 0.50 eV and below 1.70 eV", "formation_energy_in_r2scan_ev": 6.2, "bonds_of_the_added_Fe": "O at 1.69, O at 1.75, O at 1.78, O at 1.78 Å", "atoms_with_most_spin": [{"atom": "Fe108", "spin": 3.38}, {"atom": "O22", "spin": 0.17, "from_the_added_atom_angstrom": 1.8, "bonds": "Si at 1.57, Fe at 1.78 Å"}, {"atom": "O45", "spin": 0.15, "from_the_added_atom_angstrom": 1.8, "bonds": "Si at 1.63, Fe at 1.78 Å"}, {"atom": "O66", "spin": 0.14, "from_the_added_atom_angstrom": 1.8, "bonds": "Si at 1.64, Fe at 1.75 Å"}], "unpaired_electrons_tried_in_either_method": [0, 2, 4], "starts": {"HSE06": 1, "r²SCAN": 13}, "largest_force_ev_per_angstrom": 0.019, "relaxed_positions_of_atoms_that_moved_over_0.15_angstrom": {"Hf12": [1.29, 1.56, 1.18], "O22": [7.11, 1.55, 11.0], "O45": [4.91, 0.83, 9.53], "O51": [5.45, 6.27, 11.23], "O66": [5.44, 3.73, 10.62], "O76": [2.72, 1.15, 10.98], "O81": [8.33, 11.24, 1.33], "O87": [6.12, 2.64, 8.22], "Si101": [5.01, 5.22, 10.08], "Si104": [4.03, 0.22, 10.76]}}, {"charge": "−1", "unpaired_electrons": 5, "carriers": "on or beside the defect", "lowest_of_the_charges_tried_at_fermi_levels": "above 1.70 eV and below 3.78 eV", "formation_energy_in_r2scan_ev": 7.7, "correction_included_in_hse06_ev": 0.09, "bonds_of_the_added_Fe": "O at 1.82, O at 1.82, O at 1.86, O at 1.88 Å", "atoms_with_most_spin": [{"atom": "Fe108", "spin": 4.21}, {"atom": "O66", "spin": 0.21, "from_the_added_atom_angstrom": 1.8, "bonds": "Si at 1.61, Fe at 1.82 Å"}, {"atom": "O87", "spin": 0.17, "from_the_added_atom_angstrom": 1.9, "bonds": "Fe at 1.86, Hf at 1.98, Hf at 2.33 Å"}, {"atom": "O45", "spin": 0.17, "from_the_added_atom_angstrom": 1.9, "bonds": "Si at 1.61, Fe at 1.88, Hf at 2.78 Å"}], "other_minima": [{"uncorrected_energy_over_this_in_hse06_ev": 0.5, "unpaired_electrons": 5}], "unpaired_electrons_tried_in_either_method": [1, 3, 5], "starts": {"HSE06": 2, "r²SCAN": 18}, "largest_force_ev_per_angstrom": 0.016, "relaxed_positions_of_atoms_that_moved_over_0.15_angstrom": {"Hf15": [5.86, 5.15, 7.01], "O21": [5.84, 5.68, 8.93], "O23": [5.88, 9.86, 2.4], "O33": [4.37, 3.96, 6.42], "O36": [4.17, 11.29, 3.68], "O43": [3.36, 5.37, 9.77], "O45": [4.8, 1.06, 9.43], "O51": [5.37, 6.42, 11.32], "O54": [4.55, 0.14, 0.78], "O58": [3.35, 9.45, 1.98], "O62": [2.88, 4.59, 4.09], "O66": [5.26, 3.85, 10.81], "O76": [2.68, 1.17, 10.99], "O87": [6.03, 3.06, 8.04], "Si99": [4.46, 10.57, 2.23], "Si101": [4.9, 5.31, 10.23], "Si104": [4.03, 0.36, 10.67], "Fe108": [5.95, 2.5, 9.81]}}, {"charge": "−2", "unpaired_electrons": 4, "carriers": "on or beside the defect", "lowest_of_the_charges_tried_at_fermi_levels": "above 3.78 eV and below 5.62 eV", "formation_energy_in_r2scan_ev": 10.7, "correction_included_in_hse06_ev": 0.34, "bonds_of_the_added_Fe": "O at 1.83, O at 1.90, O at 1.91 Å", "atoms_with_most_spin": [{"atom": "Fe108", "spin": 3.66}, {"atom": "O22", "spin": 0.12, "from_the_added_atom_angstrom": 1.8, "bonds": "Si at 1.57, Fe at 1.83 Å"}], "unpaired_electrons_tried_in_either_method": [0, 2, 4], "starts": {"HSE06": 1, "r²SCAN": 27}, "largest_force_ev_per_angstrom": 0.029, "relaxed_positions_of_atoms_that_moved_over_0.15_angstrom": {"Hf4": [7.74, 3.57, 4.99], "Hf5": [10.22, 5.54, 9.91], "Hf7": [10.66, 1.72, 6.02], "Hf10": [7.21, 0.37, 5.29], "Hf11": [2.79, 3.55, 5.89], "Hf12": [1.24, 1.46, 1.11], "Hf15": [5.83, 5.53, 6.83], "Hf17": [9.54, 0.63, 2.97], "Hf18": [5.13, 2.07, 7.68], "O19": [6.39, 9.72, 5.88], "O20": [5.29, 0.18, 6.41], "O21": [5.82, 6.04, 8.76], "O22": [7.37, 1.56, 10.82], "O23": [5.85, 9.78, 2.38], "O25": [10.43, 6.95, 2.84], "O27": [6.64, 7.11, 5.79], "O29": [9.52, 3.43, 6.03], "O30": [6.7, 2.17, 6.18], "O32": [2.39, 10.59, 8.31], "O33": [4.62, 3.91, 6.84], "O35": [10.11, 5.51, 7.75], "O36": [4.17, 11.26, 3.7], "O37": [10.85, 6.91, 5.42], "O39": [0.93, 3.29, 1.76], "O45": [4.97, 0.94, 9.34], "O46": [3.81, 9.27, 5.91], "O48": [0.79, 9.42, 3.66], "O50": [2.9, 7.44, 4.36], "O51": [5.67, 5.46, 11.23], "O53": [10.24, 2.69, 8.05], "O54": [4.64, 0.12, 0.8], "O57": [0.99, 2.33, 5.99], "O58": [3.29, 9.46, 1.99], "O60": [11.05, 0.51, 1.67], "O62": [3.11, 4.77, 4.33], "O63": [3.39, 1.98, 4.64], "O64": [3.21, 1.94, 7.34], "O66": [5.5, 3.53, 9.3], "O68": [8.19, 4.74, 0.34], "O69": [8.13, 10.71, 3.87], "O71": [0.79, 1.74, 9.02], "O72": [9.97, 1.44, 10.45], "O73": [8.77, 0.28, 6.42], "O74": [10.4, 8.5, 8.65], "O75": [11.13, 3.81, 10.31], "O76": [2.84, 1.18, 10.95], "O77": [8.67, 8.79, 6.51], "O78": [10.63, 2.33, 3.86], "O79": [10.77, 11.41, 4.82], "O81": [8.36, 11.21, 1.38], "O82": [11.2, 0.23, 7.35], "O83": [8.1, 1.74, 4.09], "O85": [10.04, 4.21, 2.05], "O86": [8.65, 2.2, 1.44], "O87": [8.69, 4.18, 9.18], "O88": [11.43, 4.83, 4.05], "O89": [7.67, 4.55, 6.96], "O90": [2.08, 0.73, 2.66], "Si92": [7.46, 8.49, 5.56], "Si94": [11.21, 3.61, 3.01], "Si95": [9.2, 4.14, 7.57], "Si96": [10.65, 7.63, 1.39], "Si97": [8.52, 3.85, 1.66], "Si99": [4.45, 10.54, 2.24], "Si100": [4.97, 10.04, 6.72], "Si101": [5.04, 5.05, 9.79], "Si104": [4.2, 0.36, 10.64], "Si105": [8.75, 1.25, 11.51], "Si106": [2.94, 0.62, 4.01], "Si107": [10.91, 2.41, 9.55], "Fe108": [7.28, 3.13, 9.87]}}, {"charge": "−3", "unpaired_electrons": 3, "carriers": "on or beside the defect", "lowest_of_the_charges_tried_at_fermi_levels": "above 5.62 eV", "formation_energy_in_r2scan_ev": 15.36, "correction_included_in_hse06_ev": 1.05, "bonds_of_the_added_Fe": "O at 1.86, O at 1.96, O at 2.00 Å", "atoms_with_most_spin": [{"atom": "Fe108", "spin": 3.16}, {"atom": "Hf18", "spin": -0.2, "from_the_added_atom_angstrom": 2.9, "bonds": "O at 2.02, O at 2.06, O at 2.11, O at 2.16, O at 2.21, O at 2.35 Å"}], "other_minima": [{"uncorrected_energy_over_this_in_hse06_ev": 0.08, "unpaired_electrons": 3}, {"uncorrected_energy_over_this_in_hse06_ev": 0.29, "unpaired_electrons": 5}], "unpaired_electrons_tried_in_either_method": [1, 3, 5], "starts": {"HSE06": 3, "r²SCAN": 33}, "largest_force_ev_per_angstrom": 0.039, "relaxed_positions_of_atoms_that_moved_over_0.15_angstrom": {"Hf4": [7.73, 3.57, 4.97], "Hf5": [10.17, 5.52, 9.9], "Hf7": [10.68, 1.71, 6.04], "Hf8": [9.3, 8.77, 10.41], "Hf10": [7.22, 0.38, 5.3], "Hf11": [2.84, 3.52, 5.94], "Hf12": [1.23, 1.46, 1.12], "Hf14": [11.27, 7.3, 7.3], "Hf15": [5.84, 5.54, 6.85], "Hf16": [1.64, 0.83, 7.55], "Hf17": [9.53, 0.63, 2.98], "Hf18": [5.26, 2.11, 7.78], "O19": [6.4, 9.72, 5.89], "O20": [5.32, 0.18, 6.45], "O21": [5.83, 6.02, 8.79], "O22": [7.33, 1.42, 10.8], "O23": [5.86, 9.78, 2.39], "O25": [10.44, 6.94, 2.83], "O27": [6.65, 7.12, 5.79], "O29": [9.5, 3.4, 6.04], "O30": [6.67, 2.18, 6.09], "O32": [2.4, 10.61, 8.32], "O33": [4.67, 3.91, 6.86], "O34": [4.87, 9.56, 8.26], "O35": [10.1, 5.5, 7.73], "O36": [4.17, 11.24, 3.72], "O37": [10.86, 6.91, 5.41], "O39": [0.93, 3.3, 1.76], "O45": [4.92, 0.89, 9.36], "O46": [3.82, 9.27, 5.93], "O48": [0.78, 9.42, 3.66], "O50": [2.91, 7.44, 4.39], "O51": [5.64, 5.53, 11.27], "O53": [10.28, 2.69, 8.05], "O54": [4.61, 0.1, 0.82], "O57": [1.02, 2.33, 6.01], "O58": [3.3, 9.42, 2.02], "O60": [11.05, 0.5, 1.67], "O62": [3.14, 4.77, 4.37], "O63": [3.4, 1.97, 4.65], "O64": [3.24, 1.97, 7.39], "O66": [5.4, 3.53, 9.39], "O67": [1.96, 4.85, 7.09], "O68": [8.21, 4.76, 0.34], "O69": [8.14, 10.7, 3.88], "O71": [0.79, 1.75, 9.07], "O72": [9.95, 1.44, 10.46], "O73": [8.79, 0.29, 6.42], "O74": [10.41, 8.5, 8.65], "O75": [11.11, 3.82, 10.33], "O76": [2.81, 1.14, 10.97], "O77": [8.69, 8.79, 6.52], "O78": [10.65, 2.32, 3.87], "O79": [10.77, 11.41, 4.83], "O81": [8.38, 11.21, 1.4], "O82": [11.23, 0.22, 7.37], "O83": [8.11, 1.74, 4.07], "O85": [10.03, 4.18, 2.06], "O87": [8.67, 4.17, 9.17], "O88": [11.43, 4.82, 4.05], "O89": [7.67, 4.56, 6.94], "O90": [2.08, 0.73, 2.66], "Si92": [7.47, 8.49, 5.57], "Si94": [11.2, 3.6, 3.02], "Si95": [9.18, 4.12, 7.58], "Si96": [10.66, 7.62, 1.38], "Si99": [4.44, 10.52, 2.26], "Si100": [4.99, 10.05, 6.75], "Si101": [5.02, 5.05, 9.84], "Si102": [3.44, 6.06, 3.51], "Si104": [4.17, 0.32, 10.66], "Si105": [8.72, 1.24, 11.49], "Si106": [2.95, 0.61, 4.02], "Si107": [10.9, 2.41, 9.57], "Fe108": [7.28, 2.88, 9.65]}}]}